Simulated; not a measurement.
{"formula": "RhICl2", "space_group": "C2/m", "property": "orbital make-up of the electronic states", "method": {"name": "r²SCAN+rVV10, with Löwdin's projections of the states", "program": "our DFT code", "known_error": "In our tests on 61 crystals, our DFT code and VASP agreed within 0.05 eV on a centre and 1 point on a share nine times in ten, but another choice of orbitals often changes a share by 10 to 60% of itself, and typically moves a centre by 0.1 eV, or by 0.3 for an early metal's d and 0.7 for a metal's p."}, "notes": ["Our DFT code projects the states on free atoms' orbitals, made orthogonal by Löwdin's method, and our own script averages over energy, so counts and shares are approximate.", "A shell's centre is the mean energy of the middle 80% of its filled states, over all its element's atoms, and its marks are the means around their 10% and 90% points. Its count includes its share of the bonds, so a formally empty shell has one too.", "Energies are from the valence-band top, and states are counted down to −12 eV, or −17 for I 5p and Cl 3p. A shell may have gaps between its marks, so its centre is a mean and needn't be a level. Weight in a distant band can pull a mark far out, and the centre too.", "The shares of the highest filled and the lowest empty state are means over any states that are degenerate with them. Those within 0.3 eV can differ, since a flatter band nearby can outweigh that state.", "The rest of the states lies in shells that aren't named, such as most elements' outer s, or in no orbital, as between the atoms. Most metals' empty p shells aren't projected on, so their neighbours' counts and shares take in part of that weight.", "These states are calculated without spin–orbit coupling, which would split I 5p.", "The remaining notes are on the crystal's structure and ground state.", "In our tests on compounds of Rh, Ir, Pd, Pt or Au with oxygen or a halogen, the gap in r²SCAN+rVV10 was typically 30 to 50% narrower than HSE06's, which may itself be too wide."], "values": {"filled_shells": {"Rh 4d": {"electrons_per_atom": 7.8, "centre_eV": -2.58, "lower_mark_eV": -5.2, "upper_mark_eV": -0.7}, "I 5p": {"electrons_per_atom": 4.9, "centre_eV": -2.56, "lower_mark_eV": -4.9, "upper_mark_eV": -0.5}, "Cl 3p": {"electrons_per_atom": 5.3, "centre_eV": -3.67, "lower_mark_eV": -5.5, "upper_mark_eV": -1.2}}, "shares_within_0.3_eV_of_the_valence_band_top_percent": {"I 5p": 49, "Rh 4d": 38, "Cl 3p": 12, "the rest": 1}, "shares_within_0.3_eV_of_the_conduction_band_bottom_percent": {"Rh 4d": 51, "Cl 3p": 24, "I 5p": 19, "the rest": 6}, "shares_of_the_highest_filled_state_percent": {"I 5p": 47, "Rh 4d": 36, "Cl 3p": 16}, "shares_of_the_lowest_empty_state_percent": {"Rh 4d": 51, "I 5p": 22, "Cl 3p": 21, "the rest": 5}}, "structure": {"cell": {"a": 6.068, "b": 11.241, "c": 6.125, "beta": 103.82}, "sites": [["Rh", "4g", 0, 0.1715, 0], ["I", "4i", 0.2225, 0, 0.2477], ["Cl", "8j", 0.2355, 0.3194, 0.2241]], "relaxed_in": "r²SCAN+rVV10", "starting_structure": "a calculated one from the Open Quantum Materials Database"}, "ground_state": {"method": "r²SCAN+rVV10", "program": "our DFT code", "energy_above_hull_meV_per_atom": 3, "magnetic_order": "none"}, "run_times": {"this_property": ["Our DFT code, r²SCAN+rVV10 single point with density of states (8 atoms, 5×5×5 k-mesh, 1,210-point k-mesh for the density of states): 31 s on 16 vCPUs (Intel Xeon)."]}}